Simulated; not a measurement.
{"formula": "Mn2Se3S", "space_group": "Pm", "property": "relaxed structure and formation energy", "method": {"name": "r²SCAN+rVV10", "program": "dft", "known_error": "On layered crystals in our tests, it missed measured formation enthalpies by 0.08 eV per atom and volumes by 1.9% on average. Its competing phases and elements may have used one too. Put on one zero, their energies agreed within 0.13 meV per atom in nine of ten, but about one magnetic run in fifty ended in another state."}, "notes": ["A learned potential took the relaxation's first steps, and DFT finished it. No distortion of lower symmetry was looked for, except any that an order of spins or orbitals brings, so the crystal may be unstable against one.", "The hull is built from a list of measured and predicted phases of these elements, in the same method. Most of those were relaxed by a learned potential and then loosely by DFT, which in a few left the potential's cell as it was.", "In our tests the cohesive energies of 22 transition metals missed by 0.4 eV per atom on average, and a compound carries its elements' errors in proportion.", "The states at the Fermi level are averaged over about 0.1 eV.", "A label such as Mn1 counts that element's sites, in the structure's order.", "Without a U, r²SCAN+rVV10 can turn an insulating sulfide or selenide with moments into a metal, as r²SCAN did GaV₄S₈ in our tests, though most such metals had no gap in HSE06 either.", "r²SCAN+rVV10 can give a metal moments that are too large, or that the real one lacks, and can choose the wrong order.", "r²SCAN's large moments on Mn made several metals' volumes over 5% too large in our tests."], "structure": {"cell": {"a": 6.096, "b": 3.516, "c": 5.659, "beta": 89.89}, "sites": [["Mn", "1a", 0, 0, 0], ["Mn", "1b", 0.4875, 0.5, 0.0035], ["Se", "1a", 0.3278, 0, 0.2588], ["Se", "1a", 0.6595, 0, 0.7569], ["Se", "1b", 0.8257, 0.5, 0.2458], ["S", "1b", 0.1624, 0.5, 0.7825]], "relaxed_in": "r²SCAN+rVV10", "before_relaxation": {"source": "a calculated one from the Open Quantum Materials Database", "space_group": "Pm", "cell": {"a": 5.97, "b": 3.436, "c": 6.41, "beta": 90.1}, "sites": [["Mn", "1a", 0, 0, 0], ["Mn", "1b", 0.4873, 0.5, 0.0022], ["Se", "1a", 0.3278, 0, 0.2354], ["Se", "1a", 0.6604, 0, 0.7783], ["Se", "1b", 0.8254, 0.5, 0.2249], ["S", "1b", 0.1609, 0.5, 0.8039]]}}, "values": {"formation_energy_eV_per_atom": -0.71, "energy_above_hull_meV_per_atom": 4, "cohesive_energy_eV_per_atom": 3.73, "band_gap_eV": 0.0, "states_at_fermi_level_per_eV_per_atom": 0.23, "unenhanced_sommerfeld_coefficient_mJ_per_K2_per_mol_of_atoms": 0.55, "density_g_per_cm3": 5.19, "volume_Å3_per_atom": 20.22, "magnetic_order": "ferromagnetic", "kind_of_order_is_decided_in_this_method": true, "net_moment_μB_per_formula_unit": 6.02, "dimensions_of_bonding": 2, "is_polar": true, "nearest_neighbours_Å": {"Mn–S": 2.35, "Mn–Se": 2.47}, "neighbours": {"Mn1": "2 S at 2.36 Å and 4 Se (3 at 2.48 and 1 at 2.49 Å) [MnS₂Se₄ octahedron, angles 87 to 96°]", "Mn2": "1 S at 2.35 Å and 5 Se (2 at 2.47 and 3 at 2.48 Å) [MnSSe₅ octahedron]", "Se1": "3 Mn (2 at 2.47 and 1 at 2.48 Å)", "Se2": "3 Mn (2 at 2.48 and 1 at 2.49 Å)", "Se3": "3 Mn at 2.48 Å", "S": "3 Mn (1 at 2.35 and 2 at 2.36 Å)"}, "shortest_distances_of_other_pairs_Å": {"Mn–Mn": 3.45}, "lowest_mixture_of_other_formulas": [{"formula": "MnSe2", "space_group": "P-3m1", "share_of_atoms": 0.75, "formation_energy_eV_per_atom": -0.685, "structure_is_by_analogy": true}, {"formula": "MnS2", "space_group": "P-3m1", "share_of_atoms": 0.25, "formation_energy_eV_per_atom": -0.8, "structure_is_by_analogy": true}], "energy_above_that_mixture_meV_per_atom": 4}, "notes_on_the_results": {"notes": ["Through its 4 Se and 2 S, Mn1 shares edges with 6 Mn. Through its 5 Se and 1 S, Mn2 shares edges with 6 Mn.", "The strongest bonds, judged by their lengths, form layers, and the shortest contact between those is Se–Se at 3.47 Å.", "The formation energy is relative to antiferromagnetic δ-Mn (lower in r²SCAN+rVV10 than its usual form), trigonal Se and orthorhombic S₈.", "The MnSe₂ in the mixture lies 50 meV per atom below a measured form, which is in space group Pa-3 (COD 1010097).", "Another structure of this formula, one from Alexandria in space group P-3m1, lies 1 meV per atom above the crystal, which counts as a tie, and has nearly the same volume.", "It has no gap, as the valence and conduction bands overlap, by at least 0.68 eV."]}, "run_times": {"relaxation_and_ground_state": ["The learned potential PET-OMat, first guess at the structure, which DFT may not use (6 atoms): 13 s on 4 vCPUs (AMD EPYC).", "r²SCAN+rVV10 single point (6 atoms, 72 k-points, spin-polarised): 14 s on 4 vCPUs (AMD EPYC).", "r²SCAN+rVV10 single point, 23 runs (spin-polarised, light settings): from 10 s (6 atoms, 336 k-points) to 21 s (12 atoms, 180 k-points) on 16 vCPUs (AMD EPYC), summing to 5.7 min.", "r²SCAN+rVV10 relaxation, 8 runs (spin-polarised): from 22 s (6 atoms, 320 k-points, 6 steps) to 55 s (12 atoms, 160 k-points, 8 steps) on 16 vCPUs (AMD EPYC), summing to 4.9 min.", "r²SCAN+rVV10 single point with band energies, 4 runs (6 atoms, 672 k-points, spin-polarised): from 23 s (bands at 19 k-points) to 38 s (bands at 486 k-points) on 16 vCPUs (AMD EPYC), summing to 2.0 min.", "Together these used 3.4 vCPU-hours."]}}